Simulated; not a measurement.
{"what": "the Si 2p XPS line, atom by atom", "series": ["the Si 2p line in this stack, by the atom's bonds and depth, with typical atoms of the commonest and the most unlike bondings"], "stack": "amorphous Y₂O₃ on amorphous SiO₂", "model": "The clean cell has 205 atoms and is 11.0 × 11.0 Å in the plane. It repeats 12 Å of amorphous Y₂O₃ and 13 Å of amorphous SiO₂, with no vacuum. The periodic stack has 12 Å of amorphous Y₂O₃ and 13 Å of amorphous SiO₂, with two abrupt interfaces and no hydrogen. Both glasses were melted and quenched together, with walls to keep their cations from mixing, on the learned potential NEP89, and then annealed on the learned potential PET-MAD, while a restraint kept the layers from polarising along the normal. This one was chosen from 8 that r²SCAN relaxed, by their energies, gaps, built-in fields and odd coordinations. r²SCAN aged it by keeping whichever of 770 local disturbances lowered it, and relaxed its atoms and its period at a fixed area. The disorder of so small a cell leaves a built-in field of about 0.5 V/nm in the amorphous Y₂O₃, in r²SCAN. It is one model of many possible local structures.", "method": "XPS binding energies by ΔSCF in VASP 6.6.1, with plane waves to 420 eV and PAW potentials, in the screened hybrid HSE06, the meta-GGA r²SCAN and the GGA PBEsol, each self-consistent. A binding energy is the total energy with one core electron taken from one atom, less the ground state's, with the atoms held. The valence electrons relax about the hole. The hole is spherical and has no spin, and the other core electrons are frozen, so there are no multiplets, spin–orbit splittings, satellites or widths. The structures were relaxed beforehand in our DFT code's HSE06. The runs have the one k-point (¼, ¼, ¼). The electron leaves the cell, and the hole's periodic images are removed by this study's own solution of Komsa and Pasquarello's model, with the layers' calculated optical permittivities. That leaves a lone hole at its nearest interface, with the thick layer on each side going on for ever, and with any layer of under 8.5 Å between them as it is. No layer has free carriers. The PAW files are O, Si_GW and Y_sv. VASP's warning from BRMIX comes once, as a charged cell's run starts from neutral atoms' densities, and is harmless there. Where mixing didn't settle, a run went on by direct minimisation, and any error from FEXCP is that first try's.", "known_errors": "Against measurements, this study's HSE06 values (r²SCAN's at metals) were off on average by 0.32 eV (28.4%) in 55 shifts of atoms at interfaces or defects (with the right sign in 50 of the 51 of 0.3 eV or more), 0.33 eV (12.1%) in 16 shifts between layers (with the right sign in 16 of the 16 of 0.3 eV or more) and 0.42 eV (42% of a typical shift of 1 eV) in 38 lines counted from another element's or from a metal's Fermi level. Our marks are 25% with nine right signs in ten for each of the first two groups, and 0.5 eV for the third. By those, the first misses. Without GeO₂'s values, whose miss led us to change Ge's PAW file, the first group was 0.29 eV (26.6%) off, and the first misses. 49 more measured values have no calculated one. A measured peak's assignment to a bonding is itself often inferred, and some were measured on another shell, as Ga's and Ge's 3d. Of the shifts in the first two groups, Si's 36 were 0.20 eV (10.8%) off. As a test of the frozen core, HSE06's shifts between gas molecules were set against all-electron ΔSCF in PySCF: Si 2p was, on average over 5 shifts, 0.26 eV (12%) too large. In r²SCAN, a cell of twice the area moved six shifts in three clean stacks by up to 0.04 eV (4% of a shift of 1 eV), and a 4 × 4 mesh of k-points by up to 0.01. A shift between two layers includes this model's interface dipole. Its error can only be judged from the band offsets, which have the functional's own error too.", "conventions": "A shift is positive where the binding energy is higher, and counts from a layer's mean line in the clean stack: Si 2p from that of the amorphous SiO₂. A mean line is that of the layer's regular inner atoms, with their mean initial state and the mean screening of up to three of them. A shift's initial-state part is that of the core's Kohn–Sham level in the ground state, and its final-state part is the rest, which comes from how the hole is screened. Each binding energy is calculated as a difference from the same line in a gas, and put on an absolute scale by the measured Si 2p at 107.3 eV in SiH₄ (as given in Ozaki, arXiv:1607.05544, 2016). A shift uses no measured value. The valence edge of amorphous Y₂O₃ is its bulk's, at the layer's middle in the clean stack, in each functional's own bands, and a crystal's includes spin–orbit coupling. Its distance from this cell's last filled level is our DFT code's, with r²SCAN's for PBEsol. A measurement from the Fermi level is higher by that level's height over the edge. An IAO charge is an atom's charge in our DFT code's intrinsic atomic orbitals, in HSE06, without the hole. Atoms keep their numbers in the clean stack. A depth counts from the plane that divides two layers, which an interface's own atoms can lie on either side of. Interface 1 is amorphous Y₂O₃ under amorphous SiO₂. Interface 2 is amorphous Y₂O₃ over amorphous SiO₂.", "mean_lines": [{"line": "Si 2p", "layer": "amorphous SiO₂", "inner_atoms": 17, "of_which_a_hole_counts_in_the_mean": 3, "shift_eV": "the zero", "Si 2p binding energy from the valence edge of amorphous Y₂O₃, eV": {"HSE06": 101.19, "r²SCAN": 101.85, "PBEsol": 101.83}, "standard_deviation_of_their_initial_state_shifts_in_PBEsol_eV": 0.16, "slope_of_the_layer's_initial_state_shifts_along_z_in_PBEsol_eV_per_nm": 0.02, "part of the line that is screening by the other layers, in the continuum model, eV": -0.08}], "atoms_with_a_hole": [{"atom": "Si119", "place": "1.2 Å into the amorphous SiO₂ from interface 1", "bonds_angstrom": {"O180": 1.597, "O66": 1.597, "O187": 1.62, "O140": 1.654}, "iao_charge": 1.79, "Si 2p shift, eV": {"HSE06": -0.57, "r²SCAN": -0.58, "PBEsol": -0.57}, "parts_of_PBEsol's_shift_eV": {"initial_state": -0.32, "final_state": -0.25}}, {"atom": "Si123", "place": "6.0 Å into the amorphous SiO₂ from interface 1", "bonds_angstrom": {"O192": 1.592, "O182": 1.61, "O191": 1.615, "O174": 1.619}, "iao_charge": 1.85, "Si 2p shift, eV": {"HSE06": 0.14, "r²SCAN": 0.15, "PBEsol": 0.13}, "parts_of_PBEsol's_shift_eV": {"initial_state": 0.15, "final_state": -0.02}}, {"atom": "Si110", "place": "6.2 Å into the amorphous SiO₂ from interface 1", "bonds_angstrom": {"O58": 1.604, "O190": 1.62, "O195": 1.622, "O91": 1.633}, "iao_charge": 1.84, "Si 2p shift, eV": {"HSE06": 0.0, "r²SCAN": -0.01, "PBEsol": 0.0}, "parts_of_PBEsol's_shift_eV": {"initial_state": -0.04, "final_state": 0.04}}, {"atom": "Si127", "place": "5.7 Å into the amorphous SiO₂ from interface 2", "bonds_angstrom": {"O62": 1.602, "O138": 1.609, "O65": 1.61, "O52": 1.611}, "iao_charge": 1.84, "Si 2p shift, eV": {"HSE06": -0.17, "r²SCAN": -0.17, "PBEsol": -0.16}, "parts_of_PBEsol's_shift_eV": {"initial_state": -0.14, "final_state": -0.02}}, {"atom": "Si102", "place": "0.2 Å into the amorphous Y₂O₃ from interface 2", "bonds_angstrom": {"O86": 1.62, "O70": 1.623, "O137": 1.63, "O163": 1.66}, "iao_charge": 1.7, "Si 2p shift, eV": {"HSE06": -1.53, "r²SCAN": -1.53, "PBEsol": -1.45}, "parts_of_PBEsol's_shift_eV": {"initial_state": -0.97, "final_state": -0.48}}], "agreement_of_the_functionals_on_those_shifts": {"margin": 0.1, "all methods": {"on_each_atom's_sign": {"agree": 4, "disagree": 0, "too_close_to_tell": 1}, "on_each_pair's_order": {"agree": 10, "disagree": 0}}, "r²SCAN against HSE06": {"on_each_atom's_sign": {"agree": 4, "disagree": 0, "too_close_to_tell": 1}, "on_each_pair's_order": {"agree": 10, "disagree": 0}, "mean_difference": -0.002, "mean_absolute_difference_as_percent_of_the_mean_size": 1.2, "mean_absolute_difference_in_changes_between_atoms_as_percent_of_their_mean_size": 1.3}, "PBEsol against HSE06": {"on_each_atom's_sign": {"agree": 4, "disagree": 0, "too_close_to_tell": 1}, "on_each_pair's_order": {"agree": 10, "disagree": 0}, "mean_difference": 0.016, "mean_absolute_difference_as_percent_of_the_mean_size": 4.1, "mean_absolute_difference_in_changes_between_atoms_as_percent_of_their_mean_size": 4.9}}, "PBEsol's initial-state shifts of all the Si atoms, with no hole": [{"layer": "amorphous SiO₂", "bonded_to": "four O", "atoms": 35, "mean_eV": -0.18, "range_eV": [-1.21, 0.59]}], "median minutes for one hole on 32 CPUs, with each functional starting from the last one's orbitals": {"PBEsol": 2.9, "r²SCAN": 3.6, "HSE06": 19.5}, "run_times": ["single points of the ground state in VASP, in PBEsol, then r²SCAN, then HSE06 (205 atoms): 2,693 s on 32 vCPUs (AMD EPYC).", "single points with a core hole in VASP, in PBEsol, then r²SCAN, then HSE06, 5 runs (205 atoms): 1,181 to 2,619 s each on 32 vCPUs (AMD EPYC, Intel Xeon)."]}